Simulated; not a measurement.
{"material": "amorphous C₄₅H₂₉Si₂₆ at 1.862 g/cm³", "family": "covalent amorphous films", "design": {"base": "C", "second": "H", "second_percent": 29, "third": "Si", "third_percent": 26, "fourth": null, "fourth_percent": 0, "packing": 77}, "nominal_atomic_percent": {"C": 45.0, "H": 29.0, "Si": 26.0}, "method": "One cell of this glass, which learned potentials quenched from the melt and DFT then relaxed. One cell's values scatter about the glass's. Springs hindered gas molecules from forming while it was hot, and where there is Si they also hinder any O from bonding to C or H. The density is an input. So fast a quench leaves far more dangling bonds than a real film has, and the composition may really crystallise or unmix. VASP then calculated the cells in r²SCAN+rVV10 at one k-point, without spin. A cell counts as relaxed if no force is over 0.15 eV/Å. A learned potential proposes how the ions follow a strain or a field, and directions in which it slides are pinned. That can leave one cell's modulus a fifth too high. The moduli are Voigt's averages, an upper bound. Neighbours are counted within 0.4 Å of the sum of their covalent radii but not across four-membered rings, and their means are over the atoms other than hydrogen. The mean bond length averages each kind of bond's median, and leaves out bonds to hydrogen. The formation energy is from the elements' crystals and molecules, whose runs had their own cutoff and k-meshes, with no correction. The electrons' responses are plain r²SCAN's. The spectrum is of independent electrons on a finer mesh, with the empty bands raised by HSE06's shift. The index is at 633 nm, from ε∞ in a finite field, with that spectrum's dispersion. A defect's absorption can pull a cell's index below √ε∞.", "check_against_measurements": {"summary": "Against measurements on deposited films, at their measured densities, this method's mean error, and its root-mean-square error in a change, were: Young's modulus 15% high and 31% (9 cases, and 4 with no value); index 31% high and 76% (10 cases, and 7 with no value); dielectric constant κ 4% low and 23% (13 cases, and 1 with no value). Over amorphous materials of all sorts, they were 1% high and 2% for 50 bond lengths, and 1% high and 13% for 53 coordination numbers. The index did no better than predicting no change. No formation energy or thermal conductivity was compared.", "properties": {"Young's modulus": {"bar": "missed, with an error in a change of 31%, against a bar of 22% and 143% for predicting no change", "least_change_taken_as_resolved": "37%"}, "dielectric constant κ": {"bar": "missed, with an error in a change of 23%, against a bar of 15% and 40% for predicting no change", "least_change_taken_as_resolved": "27%"}, "mean bond length": {"bar": "missed, with an error in a change of 2.7% among films, against a bar of 2% and 22% for predicting no change", "least_change_taken_as_resolved": "4%"}, "mean coordination number": {"bar": "missed, with an error in a change of 13% (15% among films), against a bar of 10% and 69% for predicting no change", "least_change_taken_as_resolved": "17%"}}, "failed": {"refractive index": "an error in a change of 76%, against a bar of 3.5% and 18% for predicting no change"}}, "atoms_in_the_cell": {"C": 56, "H": 36, "Si": 32}, "density_g_per_cm3": 1.862, "mean_coordination": 3.886, "mean_bond_length_angstrom": 1.833, "formation_energy_ev_per_atom": 0.137, "pressure_gpa": -0.902, "hse06_gap_between_levels_at_gamma_ev": 0.227, "failures": ["It gave no response to a field. Its gap in r²SCAN is under 0.25 eV, which is too narrow for a finite field.", "It gave no elastic constants. They came out unstable, which this method's noise can cause."], "structure_from_the_learned_potential": {"cubic_cell_side_angstrom": 11.276, "positions_angstrom": {"C": [[3.71, 11.222, 6.5], [2.369, 7.735, 4.635], [3.214, 10.223, 0.002], [3.081, 7.521, 9.377], [5.036, 10.051, 9.373], [4.822, 7.141, 0.094], [5.503, 5.502, 8.963], [6.903, 3.2, 3.918], [2.823, 0.932, 2.337], [5.426, 8.209, 5.714], [7.392, 2.831, 8.149], [6.283, 6.862, 10.921], [5.803, 2.67, 4.871], [9.057, 3.647, 5.258], [10.519, 9.332, 10.617], [4.613, 3.203, 7.054], [6.233, 0.935, 6.839], [2.174, 3.885, 8.459], [11.052, 5.924, 0.042], [1.196, 1.424, 6.853], [4.668, 4.841, 10.111], [4.795, 6.734, 3.243], [2.771, 3.627, 5.148], [3.618, 1.544, 9.123], [11.026, 3.142, 1.064], [3.842, 9.865, 3.615], [5.294, 1.16, 0.345], [4.432, 3.625, 2.339], [0.275, 0.213, 10.068], [3.061, 1.302, 3.848], [6.408, 6.449, 9.506], [3.853, 5.871, 11.074], [1.31, 9.456, 2.29], [10.123, 0.467, 2.684], [11.178, 4.928, 10.166], [5.939, 6.036, 3.299], [0.341, 2.945, 4.058], [10.703, 10.781, 11.166], [7.371, 1.623, 7.541], [0.84, 6.8, 7.715], [3.363, 5.959, 6.65], [2.544, 6.444, 10.347], [1.785, 5.168, 2.325], [9.978, 5.243, 2.855], [5.973, 1.166, 5.267], [0.633, 8.714, 10.294], [7.975, 4.021, 4.572], [2.869, 3.138, 0.191], [0.913, 10.241, 5.376], [1.202, 7.997, 1.905], [0.559, 1.738, 9.997], [5.563, 3.694, 5.978], [0.615, 5.733, 4.804], [2.196, 9.886, 8.244], [5.017, 8.329, 7.185], [1.386, 1.074, 1.77]], "H": [[6.061, 7.325, 5.604], [9.871, 9.385, 9.732], [7.96, 5.063, 4.277], [8.269, 1.013, 7.648], [9.206, 2.825, 10.222], [11.07, 11.192, 9.121], [10.004, 0.147, 3.719], [4.035, 6.034, 5.791], [4.857, 7.329, 1.165], [9.72, 11.257, 11.26], [11.027, 6.784, 7.626], [0.246, 9.448, 5.727], [6.79, 6.489, 3.802], [8.286, 3.098, 8.689], [5.438, 4.407, 10.776], [9.815, 6.314, 2.982], [6.419, 11.136, 6.93], [9.071, 4.806, 2.425], [6.674, 6.042, 0.296], [6.914, 7.728, 11.132], [6.021, 1.851, 11.186], [6.847, 0.78, 4.736], [0.1, 1.432, 6.845], [6.107, 9.99, 9.18], [10.047, 6.364, 0.141], [9.976, 8.721, 0.07], [0.277, 11.017, 4.956], [5.834, 0.471, 0.999], [9.166, 2.624, 5.599], [3.969, 6.27, 2.706], [6.098, 9.043, 5.475], [9.144, 0.488, 2.209], [7.223, 6.837, 8.904], [5.943, 8.507, 7.736], [7.373, 2.345, 3.426], [5.263, 4.625, 5.485]], "Si": [[1.486, 8.225, 8.686], [4.131, 8.707, 10.439], [10.512, 4.498, 4.493], [1.885, 10.982, 6.787], [3.101, 4.177, 6.875], [1.425, 6.8, 3.266], [11.185, 2.027, 2.54], [4.25, 0.109, 4.737], [6.067, 4.035, 7.785], [3.987, 2.112, 1.303], [1.593, 4.373, 3.987], [6.124, 4.32, 2.569], [3.211, 4.646, 1.242], [1.942, 9.432, 4.078], [4.198, 6.86, 8.012], [1.72, 10.236, 10.089], [1.712, 2.092, 8.555], [4.185, 8.148, 4.297], [10.599, 3.206, 10.518], [1.689, 6.618, 6.032], [1.288, 2.275, 0.376], [2.993, 10.365, 1.916], [4.064, 2.901, 4.036], [1.694, 2.11, 5.074], [3.498, 3.377, 9.747], [1.09, 7.318, 0.169], [4.039, 9.847, 7.762], [0.013, 4.883, 1.573], [1.3, 5.364, 9.141], [4.496, 1.395, 7.459], [4.317, 0.218, 10.327], [0.197, 10.869, 1.672]]}}, "structure_relaxed_by_dft": {"cubic_cell_side_angstrom": 11.276, "positions_angstrom": {"C": [[3.718, 11.227, 6.496], [2.368, 7.751, 4.644], [3.217, 10.211, 11.266], [3.091, 7.516, 9.387], [5.061, 10.071, 9.377], [4.83, 7.095, 0.106], [5.48, 5.523, 8.958], [6.914, 3.199, 3.894], [2.815, 0.931, 2.32], [5.44, 8.234, 5.724], [7.421, 2.837, 8.113], [6.294, 6.751, 10.983], [5.81, 2.681, 4.858], [9.067, 3.602, 5.286], [10.504, 9.331, 10.581], [4.631, 3.204, 7.048], [6.243, 0.926, 6.836], [2.179, 3.912, 8.447], [11.018, 5.938, 0.035], [1.203, 1.437, 6.843], [4.651, 4.837, 10.107], [4.797, 6.768, 3.265], [2.762, 3.646, 5.156], [3.603, 1.559, 9.123], [11.013, 3.163, 1.052], [3.831, 9.875, 3.608], [5.293, 1.181, 0.346], [4.426, 3.642, 2.343], [0.263, 0.217, 10.029], [3.052, 1.311, 3.838], [6.473, 6.353, 9.595], [3.84, 5.86, 11.078], [1.283, 9.453, 2.287], [10.095, 0.46, 2.646], [11.179, 4.944, 10.168], [5.914, 6.024, 3.363], [0.338, 2.937, 4.045], [10.682, 10.778, 11.124], [7.383, 1.611, 7.544], [0.841, 6.8, 7.713], [3.368, 5.978, 6.646], [2.551, 6.452, 10.369], [1.776, 5.185, 2.315], [9.956, 5.228, 2.877], [5.997, 1.172, 5.269], [0.632, 8.721, 10.28], [7.991, 3.985, 4.581], [2.849, 3.15, 0.189], [0.908, 10.25, 5.376], [1.181, 8.008, 1.905], [0.531, 1.758, 9.977], [5.56, 3.716, 5.955], [0.609, 5.744, 4.785], [2.21, 9.882, 8.236], [5.043, 8.335, 7.201], [1.37, 1.079, 1.753]], "H": [[6.086, 7.355, 5.59], [9.874, 9.377, 9.678], [7.982, 5.041, 4.326], [8.277, 0.99, 7.671], [9.129, 2.919, 10.236], [11.063, 11.199, 9.072], [9.992, 0.147, 3.69], [4.049, 6.043, 5.787], [4.845, 7.299, 1.175], [9.694, 11.258, 11.21], [11.025, 6.82, 7.615], [0.255, 9.435, 5.721], [6.727, 6.42, 3.975], [8.335, 3.123, 8.62], [5.417, 4.403, 10.774], [9.773, 6.297, 3.033], [6.415, 11.121, 6.923], [9.059, 4.786, 2.42], [6.579, 5.846, 0.395], [6.994, 7.537, 0.007], [6.024, 1.859, 11.16], [6.879, 0.788, 4.745], [0.101, 1.418, 6.835], [6.129, 10.044, 9.147], [10.022, 6.4, 0.121], [9.953, 8.716, 0.03], [0.259, 11.031, 4.972], [5.832, 0.495, 1.015], [9.199, 2.569, 5.605], [4.002, 6.374, 2.623], [6.084, 9.094, 5.474], [9.102, 0.475, 2.189], [7.385, 6.636, 9.07], [5.968, 8.507, 7.768], [7.376, 2.335, 3.399], [5.228, 4.644, 5.479]], "Si": [[1.502, 8.226, 8.683], [4.157, 8.707, 10.434], [10.503, 4.458, 4.5], [1.891, 10.99, 6.787], [3.125, 4.19, 6.874], [1.42, 6.787, 3.294], [11.169, 2.026, 2.517], [4.267, 0.118, 4.73], [6.096, 4.057, 7.749], [3.976, 2.131, 1.293], [1.588, 4.365, 3.97], [6.132, 4.36, 2.544], [3.203, 4.647, 1.249], [1.944, 9.452, 4.075], [4.215, 6.857, 8.006], [1.72, 10.245, 10.079], [1.7, 2.113, 8.539], [4.183, 8.163, 4.317], [10.561, 3.204, 10.52], [1.698, 6.622, 6.028], [1.267, 2.287, 0.362], [3.005, 10.377, 1.903], [4.051, 2.922, 4.039], [1.703, 2.116, 5.06], [3.481, 3.383, 9.746], [1.066, 7.327, 0.15], [4.057, 9.856, 7.768], [11.263, 4.901, 1.584], [1.277, 5.391, 9.096], [4.503, 1.404, 7.46], [4.322, 0.224, 10.334], [0.179, 10.877, 1.624]]}}, "run_times": ["melt and quenches on learned NEPs in LAMMPS, and an anneal on PET-MAD-S 1.6, 6 runs (123 to 125 atoms): 5,979 to 8,429 s each on 4 vCPUs (AMD EPYC).", "r²SCAN+rVV10 relaxation in VASP, 6 runs (123 to 125 atoms): 333 to 1,004 s each on 16 vCPUs (AMD EPYC, Intel Xeon).", "r²SCAN response to a field in VASP, 3 runs (124 to 125 atoms): 605 to 2,212 s each on 16 vCPUs (AMD EPYC, Intel Xeon).", "r²SCAN response to a field in VASP (again, by damped steps, as the Born charges had missed their sum rule), 3 runs (124 to 125 atoms): 5,018 to 11,010 s each on 16 vCPUs (AMD EPYC).", "r²SCAN+rVV10 force constants in VASP, 3 runs (124 to 125 atoms): 824 to 1,303 s each on 16 vCPUs (AMD EPYC).", "r²SCAN+rVV10 elastic constants in VASP, 3 runs (124 to 125 atoms): 1,211 to 2,147 s each on 16 vCPUs (AMD EPYC, Intel Xeon).", "HSE06 levels in VASP, 4 runs (124 to 125 atoms): 114 to 627 s each on 16 vCPUs (AMD EPYC, Intel Xeon).", "r²SCAN optical spectrum in VASP, 4 runs (124 to 125 atoms): 486 to 907 s each on 16 vCPUs (AMD EPYC, Intel Xeon).", "r²SCAN response to a field in VASP, with no result: 58 s on 16 vCPUs (Intel Xeon).", "r²SCAN+rVV10 elastic constants in VASP, with no result, 3 runs: 320 to 1,501 s each on 16 vCPUs (AMD EPYC, Intel Xeon)."]}